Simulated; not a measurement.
{"formula": "Y3Pd2Zn7", "space_group": "R-3m", "property": "Bader charges", "method": {"name": "r²SCAN, with Bader's analysis of the density", "program": "our DFT code", "known_error": "In our tests on over 100 crystals, our DFT code's and VASP's mean charges of an element differed by 0.01 e in the median, and by about 0.3 e at most, in perchlorates, where our DFT code's match a calculation with all the electrons."}, "notes": ["Sites are numbered by element in the order of the structure's list, and are given only where an element's atoms differ by 0.05 e or more.", "A Bader charge is not an oxidation state: in a salt it's usually smaller, and in an alloy it also counts how the atoms share the space.", "Our own script averages the atoms' charges, and gives any maximum of the density on a bond between two like atoms of a non-metal or metalloid to those atoms.", "Electrons between the atoms, as in an electride, count as an atom's unless the density has a maximum there."], "values": {"mean_charges_e": {"Y": 1.56, "Pd": -0.84, "Zn": -0.43}, "charges_of_unlike_sites_e": {"Y1": 1.74, "Y2": 1.46, "Zn1": -0.79, "Zn2": -0.37}, "mean_basin_volumes_Å3": {"Y": 16.7, "Pd": 20.0, "Zn": 17.8}}, "structure": {"cell": {"a": 5.34, "c": 26.039}, "sites": [["Y", "3a", 0, 0, 0], ["Y", "6c", 0, 0, 0.1432], ["Pd", "6c", 0, 0, 0.3343], ["Zn", "3b", 0, 0, 0.5], ["Zn", "18h", 0.1652, 0.8348, 0.2517]], "relaxed_in": "r²SCAN", "starting_structure": "a calculated one from the Alexandria database"}, "ground_state": {"method": "r²SCAN", "program": "our DFT code", "energy_above_hull_meV_per_atom": 69, "magnetic_order": "none"}, "run_times": {"this_property": ["Our DFT code, r²SCAN single point with Bader charges (12 atoms, 500 k-points): 36 s on 4 vCPUs (AMD EPYC)."]}}